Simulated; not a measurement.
{"material": "amorphous B₀.₇Si₀.₃O₁N₀.₄₃ on Si", "family": "amorphous insulators on silicon, germanium and other cubic channels", "design": {"channel": "Si", "host": "B", "guest": "Si", "share": 0.3, "nitrogen": 0.3}, "what": "one cell of amorphous B₀.₇Si₀.₃O₁N₀.₄₃", "formula": "B37N23O53Si16", "method": "Quenched from the melt with the learned potential PET-MAD, which also gave the vibrations, and relaxed with its cell in r²SCAN (our DFT code). The gap with vibrations is from one snapshot, so its difference from the gap at rest is noisy. A gap is at Γ. It passes over one filled level for every 20 anions, and up to as many empty ones that are spread over fewer than ten atoms. The optical permittivity is from r²SCAN in VASP.", "check_against_measurements": {"summary": "This method failed its check, against internal photoemission from one group on 12 channels and photoemission from seven groups on silicon. Between channels, a change in the insulator's conduction edge over the channel's valence edge was 0.68 eV off (root mean square), where 0.5 was allowed and predicting no change gives 0.70. A change of insulator was 0.69 eV off for electrons, against 0.64, and 0.87 for holes, against 0.92. Without silica, both were about twice as far off as predicting no change. Against internal photoemission, the conduction edges of insulators other than silica lay 0.5 eV too low on silicon, on average, and 0.5 eV too high on germanium. Barriers for holes were 0.7 eV too high on average, and Al₂O₃'s and HfO₂'s on silicon 0.9 to 2.3 eV too high. Nine of the alloy channels weren't compared, SiGe among them. The channel's gap, which the barrier for electrons subtracts, is unchecked, as are the density, the permittivity and the bonds.", "properties": {}}, "caveats": ["By our own rule, a cell is partly crystallised if its cations' strongest Bragg peak is over half a perfect crystal's. Glassy ones have 0.15 to 0.4 of it, and some lie between.", "The hybrid's gaps of these glasses can miss those of real films by about 2 eV either way. Silica's is 9.9 eV against a measured 8.9 (Afanas'ev and Stesmans, 2000)."], "quench_ps": 14.1, "partly_crystallised": false, "density_g_cm3": 1.901, "optical_permittivity_zz": 2.369, "gap_ev": {"r2scan": 4.58, "hse06": 5.562, "dielectric_dependent_pbe0": 7.954, "dielectric_dependent_pbe0_with_vibrations": 7.743}, "cations": {"B": {"anions_around": 2.865, "median_bond_angstrom": 1.387}, "Si": {"anions_around": 4.0, "median_bond_angstrom": 1.638}}, "largest_force_left_ev_angstrom": 0.025, "structure_from_learned_potential": {"lattice_angstrom": [[12.128, 0.0, 0.0], [0.0, 12.128, 0.0], [0.0, 0.0, 12.128]], "sites_fractional": [["O", 0.1146, 0.4886, 0.9768], ["O", 0.1337, 0.7386, 0.2144], ["O", 0.1956, 0.9886, 0.0311], ["O", 0.0254, 0.4516, 0.3787], ["B", 0.9163, 0.1892, 0.2543], ["O", 0.0035, 0.3749, 0.7851], ["O", 0.2754, 0.9384, 0.5289], ["O", 0.6108, 0.0651, 0.3061], ["O", 0.8865, 0.2769, 0.971], ["B", 0.9913, 0.5477, 0.4309], ["Si", 0.0954, 0.2144, 0.1514], ["Si", 0.3641, 0.5842, 0.5002], ["Si", 0.072, 0.6657, 0.6238], ["B", 0.1635, 0.666, 0.4317], ["B", 0.1295, 0.8189, 0.2925], ["B", 0.8495, 0.5608, 0.813], ["N", 0.6603, 0.0146, 0.9402], ["O", 0.322, 0.4135, 0.9951], ["B", 0.4511, 0.2289, 0.6374], ["B", 0.1098, 0.8374, 0.5081], ["N", 0.3144, 0.5185, 0.6112], ["O", 0.5747, 0.3988, 0.2898], ["O", 0.6436, 0.9686, 0.1351], ["N", 0.7603, 0.9354, 0.2964], ["B", 0.4417, 0.1194, 0.1144], ["Si", 0.5551, 0.5204, 0.3507], ["O", 0.4871, 0.1213, 0.6219], ["Si", 0.7749, 0.654, 0.394], ["O", 0.6545, 0.8221, 0.8338], ["O", 0.963, 0.122, 0.5527], ["N", 0.458, 0.2845, 0.7367], ["B", 0.5199, 0.1285, 0.3117], ["O", 0.1352, 0.5779, 0.7099], ["O", 0.4731, 0.7561, 0.1288], ["Si", 0.0169, 0.3202, 0.394], ["B", 0.4157, 0.2485, 0.4396], ["O", 0.9212, 0.823, 0.7999], ["N", 0.0794, 0.8589, 0.9341], ["N", 0.5701, 0.7032, 0.665], ["O", 0.2108, 0.1186, 0.5592], ["B", 0.7371, 0.0478, 0.5851], ["B", 0.7496, 0.0903, 0.9205], ["O", 0.1266, 0.928, 0.2552], ["O", 0.8588, 0.062, 0.9397], ["N", 0.5062, 0.4071, 0.9097], ["O", 0.0266, 0.1643, 0.8427], ["B", 0.8698, 0.7386, 0.7297], ["O", 0.6507, 0.0161, 0.6493], ["Si", 0.6781, 0.7314, 0.7385], ["N", 0.4972, 0.5592, 0.2281], ["N", 0.2417, 0.0575, 0.3704], ["O", 0.2933, 0.6468, 0.1597], ["B", 0.2191, 0.7277, 0.1386], ["O", 0.2633, 0.6208, 0.4134], ["B", 0.7859, 0.8468, 0.5536], ["O", 0.8753, 0.2956, 0.6642], ["O", 0.7523, 0.1572, 0.5579], ["B", 0.7767, 0.2909, 0.9401], ["O", 0.4152, 0.7042, 0.5307], ["N", 0.4793, 0.8858, 0.962], ["B", 0.6663, 0.9905, 0.2422], ["B", 0.617, 0.4007, 0.9316], ["O", 0.7785, 0.8008, 0.6585], ["O", 0.724, 0.1975, 0.8961], ["N", 0.0127, 0.251, 0.2636], ["O", 0.4413, 0.5662, 0.0189], ["B", 0.227, 0.5431, 0.6642], ["B", 0.1789, 0.0213, 0.2788], ["O", 0.0246, 0.1456, 0.0636], ["N", 0.1572, 0.7809, 0.6101], ["B", 0.7699, 0.8251, 0.3397], ["Si", 0.9495, 0.1598, 0.9523], ["O", 0.3491, 0.1071, 0.049], ["O", 0.5407, 0.1208, 0.0636], ["N", 0.8357, 0.1213, 0.2464], ["Si", 0.2641, 0.8645, 0.6411], ["Si", 0.5785, 0.9231, 0.8728], ["O", 0.3929, 0.8188, 0.6785], ["B", 0.4761, 0.3447, 0.8196], ["B", 0.9035, 0.3813, 0.7336], ["B", 0.9991, 0.8374, 0.8695], ["N", 0.0737, 0.6099, 0.4932], ["O", 0.288, 0.9492, 0.7469], ["O", 0.6665, 0.5769, 0.3994], ["N", 0.7206, 0.3907, 0.952], ["Si", 0.9392, 0.0011, 0.4989], ["O", 0.2311, 0.7995, 0.0539], ["O", 0.1331, 0.2549, 0.6665], ["B", 0.0232, 0.5234, 0.9307], ["B", 0.4732, 0.7336, 0.6235], ["O", 0.4033, 0.2787, 0.5451], ["B", 0.4767, 0.8196, 0.0437], ["B", 0.5176, 0.4426, 0.1985], ["O", 0.0434, 0.9245, 0.5307], ["N", 0.7901, 0.6584, 0.7803], ["O", 0.4605, 0.5118, 0.4438], ["Si", 0.1983, 0.382, 0.9856], ["N", 0.8142, 0.964, 0.5503], ["Si", 0.0878, 0.2715, 0.7897], ["N", 0.7749, 0.7851, 0.4553], ["O", 0.5052, 0.1876, 0.4065], ["N", 0.4982, 0.978, 0.7662], ["O", 0.9494, 0.6917, 0.657], ["O", 0.4826, 0.3902, 0.1083], ["O", 0.328, 0.2662, 0.3653], ["N", 0.9366, 0.5665, 0.8906], ["O", 0.1586, 0.3161, 0.0978], ["B", 0.5455, 0.0449, 0.6788], ["B", 0.2519, 0.065, 0.0827], ["B", 0.6115, 0.0343, 0.0479], ["O", 0.8965, 0.2936, 0.4477], ["B", 0.2422, 0.0385, 0.489], ["N", 0.134, 0.7846, 0.4051], ["N", 0.4291, 0.1249, 0.2321], ["O", 0.1821, 0.3063, 0.8767], ["O", 0.834, 0.4659, 0.7474], ["O", 0.1143, 0.2693, 0.4699], ["N", 0.2018, 0.1165, 0.1914], ["O", 0.8841, 0.5808, 0.4177], ["O", 0.774, 0.7282, 0.2781], ["B", 0.1653, 0.8803, 0.005], ["B", 0.3986, 0.9224, 0.7449], ["O", 0.9388, 0.9978, 0.366], ["Si", 0.3069, 0.1568, 0.2923], ["B", 0.8449, 0.0175, 0.3022], ["Si", 0.424, 0.6284, 0.1338], ["B", 0.4335, 0.4479, 0.0118], ["B", 0.1502, 0.2147, 0.5634], ["Si", 0.8696, 0.2205, 0.5572]]}, "structure_after_r2scan": {"lattice_angstrom": [[12.047, 0.242, -0.447], [0.242, 12.271, 0.072], [-0.447, 0.072, 11.951]], "sites_fractional": [["O", 0.1496, 0.4949, 0.9884], ["O", 0.1579, 0.7511, 0.221], ["O", 0.1527, 0.9919, 0.0356], ["O", 0.0244, 0.4451, 0.3977], ["B", 0.8986, 0.1951, 0.2518], ["O", 0.0075, 0.3749, 0.754], ["O", 0.2908, 0.9278, 0.5401], ["O", 0.6079, 0.0825, 0.3002], ["O", 0.8737, 0.2912, 0.9284], ["B", 0.996, 0.5467, 0.4397], ["Si", 0.0735, 0.2203, 0.1544], ["Si", 0.3763, 0.5883, 0.4868], ["Si", 0.0906, 0.6641, 0.6327], ["B", 0.1627, 0.6681, 0.4353], ["B", 0.1312, 0.8249, 0.3004], ["B", 0.8612, 0.5567, 0.8197], ["N", 0.6545, 0.0213, 0.9503], ["O", 0.3326, 0.3601, 0.0349], ["B", 0.4373, 0.2255, 0.6251], ["B", 0.1103, 0.8386, 0.5172], ["N", 0.3429, 0.5259, 0.604], ["O", 0.608, 0.4098, 0.2966], ["O", 0.6085, 0.9695, 0.1371], ["N", 0.7537, 0.9451, 0.2938], ["B", 0.4125, 0.1145, 0.106], ["Si", 0.5691, 0.53, 0.3467], ["O", 0.472, 0.1206, 0.5981], ["Si", 0.7791, 0.6648, 0.3943], ["O", 0.674, 0.8314, 0.8286], ["O", 0.9576, 0.1236, 0.5726], ["N", 0.4416, 0.2643, 0.7338], ["B", 0.512, 0.1426, 0.3023], ["O", 0.1726, 0.5777, 0.7152], ["O", 0.4799, 0.7318, 0.0546], ["Si", 0.0074, 0.316, 0.402], ["B", 0.4047, 0.2606, 0.4264], ["O", 0.934, 0.8237, 0.802], ["N", 0.0993, 0.8223, 0.949], ["N", 0.5862, 0.6941, 0.6634], ["O", 0.2211, 0.1065, 0.5666], ["B", 0.7314, 0.0465, 0.5789], ["B", 0.7377, 0.1027, 0.9411], ["O", 0.1138, 0.9338, 0.2657], ["O", 0.8454, 0.0787, 0.9129], ["N", 0.4861, 0.3905, 0.9077], ["O", 0.025, 0.17, 0.8362], ["B", 0.8873, 0.7332, 0.7376], ["O", 0.6403, 0.0126, 0.6292], ["Si", 0.6935, 0.7317, 0.7369], ["N", 0.529, 0.5637, 0.2089], ["N", 0.2495, 0.0511, 0.3754], ["O", 0.3233, 0.6658, 0.1728], ["B", 0.2469, 0.7489, 0.1558], ["O", 0.2608, 0.6242, 0.408], ["B", 0.7948, 0.8497, 0.5555], ["O", 0.8481, 0.297, 0.6679], ["O", 0.7435, 0.1547, 0.5511], ["B", 0.7617, 0.304, 0.9467], ["O", 0.4392, 0.7005, 0.5098], ["N", 0.4655, 0.8908, 0.9126], ["B", 0.6526, 0.9986, 0.2404], ["B", 0.5988, 0.4012, 0.9242], ["O", 0.7906, 0.7941, 0.6563], ["O", 0.7062, 0.2074, 0.9658], ["N", 0.994, 0.2562, 0.2652], ["O", 0.4067, 0.5362, 0.0183], ["B", 0.2615, 0.5472, 0.6636], ["B", 0.1713, 0.0215, 0.2877], ["O", 0.9995, 0.1614, 0.0581], ["N", 0.1656, 0.781, 0.6182], ["B", 0.7701, 0.8341, 0.3356], ["Si", 0.937, 0.1721, 0.9318], ["O", 0.3132, 0.0946, 0.0456], ["O", 0.5029, 0.116, 0.0443], ["N", 0.8207, 0.1268, 0.2369], ["Si", 0.2868, 0.8483, 0.6536], ["Si", 0.5958, 0.9313, 0.859], ["O", 0.3963, 0.7715, 0.6814], ["B", 0.4565, 0.3272, 0.8165], ["B", 0.8948, 0.3817, 0.7281], ["B", 0.0147, 0.8242, 0.8773], ["N", 0.081, 0.6103, 0.4994], ["O", 0.3013, 0.9273, 0.7654], ["O", 0.6695, 0.5959, 0.4076], ["N", 0.7055, 0.4059, 0.9414], ["Si", 0.9385, 0.0069, 0.5112], ["O", 0.2617, 0.8315, 0.0806], ["O", 0.1507, 0.242, 0.6741], ["B", 0.0498, 0.5241, 0.9423], ["B", 0.4807, 0.7208, 0.6205], ["O", 0.395, 0.2886, 0.5335], ["B", 0.4612, 0.8088, 0.9846], ["B", 0.5529, 0.4449, 0.1947], ["O", 0.0486, 0.93, 0.5383], ["N", 0.809, 0.6612, 0.7915], ["O", 0.462, 0.5138, 0.4176], ["Si", 0.204, 0.37, 0.0016], ["N", 0.8166, 0.9654, 0.5577], ["Si", 0.0908, 0.2715, 0.7853], ["N", 0.787, 0.7938, 0.453], ["O", 0.4998, 0.2102, 0.3914], ["N", 0.5017, 0.9872, 0.7551], ["O", 0.97, 0.6808, 0.6753], ["O", 0.5154, 0.3831, 0.1106], ["O", 0.3084, 0.2679, 0.352], ["N", 0.9533, 0.5489, 0.9], ["O", 0.141, 0.3166, 0.1053], ["B", 0.5353, 0.044, 0.6586], ["B", 0.2175, 0.0644, 0.0854], ["B", 0.5865, 0.0392, 0.0457], ["O", 0.8893, 0.2919, 0.4538], ["B", 0.2554, 0.0275, 0.4976], ["N", 0.1262, 0.7859, 0.4115], ["N", 0.4144, 0.1266, 0.2247], ["O", 0.1786, 0.3068, 0.8855], ["O", 0.831, 0.4686, 0.7521], ["O", 0.1096, 0.2524, 0.4737], ["N", 0.1805, 0.116, 0.1956], ["O", 0.888, 0.5845, 0.4166], ["O", 0.7674, 0.7379, 0.2743], ["B", 0.1691, 0.8809, 0.0183], ["B", 0.4095, 0.9394, 0.8042], ["O", 0.9295, 0.0156, 0.3762], ["Si", 0.2958, 0.1525, 0.291], ["B", 0.8346, 0.0287, 0.3032], ["Si", 0.4327, 0.6196, 0.1162], ["B", 0.4313, 0.4192, 0.0215], ["B", 0.1573, 0.2013, 0.5697], ["Si", 0.8581, 0.22, 0.5624]]}, "run_times": ["r²SCAN and HSE06 on the channel's crystal in our DFT code (8 atoms): 26 s on 16 vCPUs (Intel Xeon).", "melt, quench and vibrations of the glass with PET-MAD, 6 runs (129 atoms): 1,791 to 3,150 s each on 4 vCPUs (AMD EPYC, Intel Xeon).", "r²SCAN relaxation of the glass in our DFT code, 6 runs (129 atoms): 196 to 467 s each on 16 vCPUs (AMD EPYC, Intel Xeon).", "levels of the glass in our DFT code, once with HSE06 and twice with dielectric-dependent PBE0, 6 runs (129 atoms): 219 to 425 s each on 16 vCPUs (AMD EPYC, Intel Xeon).", "melt and quench of the insulator on the channel with PET-MAD, 10 runs (248 atoms): 648 to 3,205 s each on 16 vCPUs (AMD EPYC, Intel Xeon).", "r²SCAN relaxation of the stack in our DFT code, 10 runs (248 atoms): 106 to 314 s each on 16 vCPUs (AMD EPYC, Intel Xeon)."]}